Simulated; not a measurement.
{"formula": "Ba3Sc2F12", "space_group": "P4/mbm", "property": "Raman spectrum", "method": {"name": "harmonic modes at Γ, from force constants, Born charges and Raman tensors by perturbation theory in r²SCAN, with Placzek's formula for a powder's areas at 532 nm and 300 K, off resonance", "program": "The DFT code, with our own scripts for the modes, their symmetries and their areas", "known_error": "In our tests on 40 insulators, half of 110 measured Raman lines were met within 1.4%, and nine in ten within 7%; the line of largest area was the one that is measured strongest in 8 of 10 crystals (whose spectra we took from memory), and no efficiency was set against a measured one."}, "notes": ["Strongest means of largest area. Widths aren't calculated, and a narrow line may stand taller.", "Only a few kinds of bond are examined in naming a mode's motion, so it may also stretch others.", "The remaining notes are on the crystal's structure and ground state.", "The gap of a halide in r²SCAN is typically 25 to 35% too narrow, by our tests."], "structure": {"cell": {"a": 9.49, "c": 5.575}, "sites": [["Ba", "2a", 0, 0, 0], ["Ba", "4h", 0.1792, 0.6792, 0.5], ["Sc", "4g", 0.3681, 0.8681, 0], ["F", "4f", 0, 0.5, 0.2177], ["F", "4g", 0.2124, 0.7124, 0], ["F", "16l", 0.0567, 0.2298, 0.2527]], "relaxed_in": "r²SCAN", "starting_structure": "a calculated one from the Materials Cloud three-dimensional crystals database, as copied in the data set Massive Atomic Diversity"}, "values": {"lines_allowed_by_symmetry": 31, "strongest_line_cm-1": 478, "strongest_line_percent_of_area": 23, "strongest_line_efficiency_1e-9_per_cm_per_sr": 15, "total_efficiency_1e-9_per_cm_per_sr": 65, "lines": [{"frequency_cm-1": 47, "symmetry": "B1g", "area_percent_of_strongest": null, "kinetic_energy_and_motion": "F 53%, Ba 43%"}, {"frequency_cm-1": 76, "symmetry": "A1g", "area_percent_of_strongest": "<1", "kinetic_energy_and_motion": "Ba 93%"}, {"frequency_cm-1": 84, "symmetry": "Eg", "area_percent_of_strongest": 13, "kinetic_energy_and_motion": "Ba 82%"}, {"frequency_cm-1": 108, "symmetry": "B1g", "area_percent_of_strongest": 2, "kinetic_energy_and_motion": "Ba 57%, F 42%"}, {"frequency_cm-1": 113, "symmetry": "B2g", "area_percent_of_strongest": 5, "kinetic_energy_and_motion": "Ba 98%"}, {"frequency_cm-1": 126, "symmetry": "Eg", "area_percent_of_strongest": 1, "kinetic_energy_and_motion": "F 71%, Sc 16%; turns Sc₂F₁₂ groups"}, {"frequency_cm-1": 139, "symmetry": "Eg", "area_percent_of_strongest": 1, "kinetic_energy_and_motion": "F 94%; bends Sc₂F₁₂ groups"}, {"frequency_cm-1": 154, "symmetry": "Eg", "area_percent_of_strongest": 3, "kinetic_energy_and_motion": "F 96%; bends Sc₂F₁₂ groups"}, {"frequency_cm-1": 170, "symmetry": "A1g", "area_percent_of_strongest": 13, "kinetic_energy_and_motion": "F 86%; bends Sc₂F₁₂ groups"}, {"frequency_cm-1": 176, "symmetry": "Eg", "area_percent_of_strongest": 3, "kinetic_energy_and_motion": "F 99%; turns Sc₂F₁₂ groups"}, {"frequency_cm-1": 197, "symmetry": "B1g", "area_percent_of_strongest": 4, "kinetic_energy_and_motion": "F 65%, Sc 35%; bends Sc₂F₁₂ groups"}, {"frequency_cm-1": 214, "symmetry": "B2g", "area_percent_of_strongest": "<1", "kinetic_energy_and_motion": "F 58%, Sc 41%; bends Sc₂F₁₂ groups"}, {"frequency_cm-1": 228, "symmetry": "Eg", "area_percent_of_strongest": 10, "kinetic_energy_and_motion": "F 97%; bends Sc₂F₁₂ groups"}, {"frequency_cm-1": 264, "symmetry": "B1g", "area_percent_of_strongest": 8, "kinetic_energy_and_motion": "F 94%; bends Sc₂F₁₂ groups"}, {"frequency_cm-1": 272, "symmetry": "Eg", "area_percent_of_strongest": 34, "kinetic_energy_and_motion": "F 98%; bends Sc₂F₁₂ groups"}, {"frequency_cm-1": 290, "symmetry": "B2g", "area_percent_of_strongest": 14, "kinetic_energy_and_motion": "F 98%; bends Sc₂F₁₂ groups"}, {"frequency_cm-1": 303, "symmetry": "Eg", "area_percent_of_strongest": 18, "kinetic_energy_and_motion": "F 83%, Sc 16%; bends Sc₂F₁₂ groups"}, {"frequency_cm-1": 303, "symmetry": "A1g", "area_percent_of_strongest": 10, "kinetic_energy_and_motion": "Sc 53%, F 46%; bends Sc₂F₁₂ groups"}, {"frequency_cm-1": 308, "symmetry": "B2g", "area_percent_of_strongest": 8, "kinetic_energy_and_motion": "F 100%; bends Sc₂F₁₂ groups"}, {"frequency_cm-1": 312, "symmetry": "B1g", "area_percent_of_strongest": 26, "kinetic_energy_and_motion": "F 87%; bends Sc₂F₁₂ groups"}, {"frequency_cm-1": 331, "symmetry": "A1g", "area_percent_of_strongest": 1, "kinetic_energy_and_motion": "F 93%; stretches Sc–F antisymmetrically"}, {"frequency_cm-1": 332, "symmetry": "Eg", "area_percent_of_strongest": 38, "kinetic_energy_and_motion": "F 99%; stretches Sc–F antisymmetrically"}, {"frequency_cm-1": 350, "symmetry": "A1g", "area_percent_of_strongest": 8, "kinetic_energy_and_motion": "F 97%; bends Sc₂F₁₂ groups"}, {"frequency_cm-1": 356, "symmetry": "Eg", "area_percent_of_strongest": 63, "kinetic_energy_and_motion": "F 89%; stretches Sc–F antisymmetrically"}, {"frequency_cm-1": 370, "symmetry": "B2g", "area_percent_of_strongest": 16, "kinetic_energy_and_motion": "F 89%"}, {"frequency_cm-1": 407, "symmetry": "Eg", "area_percent_of_strongest": "<1", "kinetic_energy_and_motion": "F 60%, Sc 40%; stretches Sc–F antisymmetrically"}, {"frequency_cm-1": 417, "symmetry": "A1g", "area_percent_of_strongest": 16, "kinetic_energy_and_motion": "F 89%; stretches Sc–F symmetrically"}, {"frequency_cm-1": 419, "symmetry": "B1g", "area_percent_of_strongest": 17, "kinetic_energy_and_motion": "F 59%, Sc 41%; stretches Sc–F antisymmetrically"}, {"frequency_cm-1": 427, "symmetry": "B2g", "area_percent_of_strongest": 1, "kinetic_energy_and_motion": "F 85%; stretches Sc–F symmetrically"}, {"frequency_cm-1": 478, "symmetry": "A1g", "area_percent_of_strongest": 100, "kinetic_energy_and_motion": "F 85%, Sc 15%; stretches Sc–F symmetrically"}, {"frequency_cm-1": 507, "symmetry": "B2g", "area_percent_of_strongest": 3, "kinetic_energy_and_motion": "F 67%, Sc 32%; stretches Sc–F symmetrically"}], "optical_modes_by_where_symmetry_allows_them": {"Raman": "7A1g + 6B1g + 7B2g + 11Eg", "infrared": "7A2u + 15Eu", "neither Raman nor infrared": "4A1u + 6A2g + 7B1u + 3B2u"}, "mean_electronic_permittivity": 2.47}, "ground_state": {"method": "r²SCAN", "program": "dft", "energy_above_hull_meV_per_atom": 0, "magnetic_order": "none"}, "notes_on_the_results": {"notes": ["Its lines under 50 cm⁻¹ aren't counted among the strongest, in the shares or in the efficiencies. They lie close to the laser's own line, and their areas go nearly as the inverse square of an unsure frequency. As calculated, and in percent of the strongest line above 50 cm⁻¹, the area is 26 at 47 cm⁻¹.", "In the vibration at 478 cm⁻¹, with the largest move of an atom taken as 0.1 Å, the first-order changes of length include −0.04 to +0.12 Å for Sc–F (2.05 to 2.15 Å long, and changing most at 2.09) and −0.04 to −0.01 Å for Ba–F (2.65 to 2.90 Å long, and changing most at 2.77).", "For the three strongest lines above 50 cm⁻¹, the sites with at least 15% of the kinetic energy are: F3 (76%) and Sc (15%) in the A1g line at 478 cm⁻¹; F1 (53%) and F3 (33%) in the Eg line at 356 cm⁻¹; F3 (92%) in the Eg line at 332 cm⁻¹. An element's sites are numbered in the structure's order.", "A separate calculation of its harmonic spectrum, by frozen waves, found no imaginary mode at its own wavevectors."]}, "run_times": {"this_property": ["r²SCAN DFPT Γ-point phonons, permittivity and Born charges with their ground state (34 atoms, 16 k-points, further k-points of its own for the field's response): 66 s on 16 vCPUs (AMD EPYC).", "r²SCAN DFPT Raman tensors and χ⁽²⁾ with their ground state (34 atoms, 12 k-points, further k-points of its own for the field's response): 48 s on 16 vCPUs (AMD EPYC).", "Together these used 30 vCPU-minutes."]}}